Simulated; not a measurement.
{"material": "amorphous SiO₂/largely crystalline HfO₂ with an oxide layer of 75% La and 25% Sn", "family": "dipole layers between amorphous silica and largely crystalline hafnia", "design": {"dopant": "Sn", "codopant": "La", "share": 75}, "added_cations_1e14_per_cm2": {"La": 5.44, "Sn": 1.81}, "method": "Learned potentials made this structure. NEP89 quenched the two films, and PET-MAD relaxed them, and then, with every mass set to 25 u, melted the middle of the stack at 5000 K, held it at 3200 K for 4.5 ps, cooled it to 1400 K in 9 ps and then to 100 K, and relaxed it. r²SCAN at 500 eV (PAW, Γ point, dipole correction) then relaxed it for up to 12 steps, towards 0.12 eV/Å. Atoms tagged 0 stayed where the potentials put them, and those tagged 2 moved as one body. The undoped stacks' and crystalline oxides' values were calculated beforehand in the DFT code, with the same PAW files. A threshold shift is the vacuum step of a blank, which is the same stack with a layer of HfO₂, less this stack's.", "check_against_measurements": "This method missed its check: for six elements, differences between mean shifts were 0.32 V off, where 0.25 was allowed and predicting no change gives 0.44. That supports a large change's direction, and not its size. The other quantities are unchecked. No measured shift was compared for Sn.", "limits": "There is no silicon channel, gate metal or fixed charge, and the layer was put at the interface by hand. The potentials have no explicit long-range electrostatics. PET-MAD's energies favour large dipoles more than r²SCAN's do, so it probably exaggerates differences between layers. The slab's free faces can set its gap. The melt's height is fixed by an assumed volume for each oxide, which the added thickness mostly repeats.", "note": "This is one small glass. Its step scatters from glass to glass by 0.6 to 1.2 V, depending on the layer, so only the mean of many is a prediction. A state's shares are as the DFT code divides it among the atoms, and another division would give other shares.", "zero_of_the_shifts": "The blank only adds HfO₂ to HfO₂, which should shift nothing, yet its vacuum step lies 0.26 ± 0.05 V from that of the stack with no layer, for an unknown cause. So the zero of these shifts is unsure by about that much, and those from the blank were mostly more negative than the measured ones.", "threshold_shift_of_all_cells_V": {"mean": -0.511, "standard_error": 0.065, "cells": 123, "mean_from_the_stack_with_no_layer": -0.237}, "r2SCAN": {"vacuum_step_hafnia_less_silica_eV": -0.662, "slab_gap_eV": 3.307, "highest_filled_state_shares": {"O": 0.96, "Si": 0.0, "Hf": 0.04, "La": 0.0, "Sn": 0.0}, "lowest_empty_state_shares": {"O": 0.57, "Si": 0.02, "Hf": 0.06, "La": 0.03, "Sn": 0.31}, "threshold_shift_V": -0.982, "largest_force_left_eV_per_angstrom": 0.081, "dopants": {"La": {"effective_coordination_number": 5.45, "oxygen_bond_angstrom": 2.43, "share_of_its_oxygens_on_Si": 0.33, "share_of_its_oxygens_on_Hf": 0.67}, "Sn": {"effective_coordination_number": 4.5, "oxygen_bond_angstrom": 2.009, "share_of_its_oxygens_on_Si": 0.11, "share_of_its_oxygens_on_Hf": 0.89}}, "Si_O_Si_bridges": 44, "oxygens_on_one_Si": 8, "O_O_bonds": 0}, "structure_from_the_learned_potentials": {"cell_angstrom": [10.5, 10.5, 30.0], "elements": "O O O O O O Si Si Si O O O Si O Si Si Si Si O O O O O Si O O O Si O O Si O O O Si O O O Si O O Si O O O O O Si Si O Si O O O O O Si O O Si O Si O Si Si Si O O Si O O O O Hf Hf O Hf Hf O O Hf O O O Hf O O O O O O O Hf O Hf O O O O O Hf Hf O O O Hf Hf Hf O Hf O Hf O O O Hf O Hf O O O O O Hf O O O O O Hf O O Hf O Hf O O O Hf O O Hf Hf O O La O O O O O La Sn La O O O La La La O Sn O O O", "tags": "110011000000110100011000011101011011011011000001000010111000010101010111122221121222212121222121212221222112111121121212212111122212111111112212111111111111111111111", "positions_angstrom": [[7.133, 4.909, 14.521], [3.123, 5.225, 10.945], [2.245, 6.961, 6.259], [9.739, 0.756, 5.473], [1.26, 2.398, 11.656], [7.479, 10.191, 10.066], [4.377, 3.445, 7.041], [8.325, 4.834, 6.821], [2.793, 5.748, 7.188], [3.972, 4.904, 6.408], [1.731, 2.239, 9.111], [9.006, 8.667, 5.8], [4.456, 0.09, 12.422], [5.843, 0.384, 16.429], [6.05, 4.673, 9.049], [8.621, 0.378, 11.036], [5.438, 9.182, 6.877], [8.047, 7.608, 6.598], [8.058, 1.578, 7.244], [4.054, 10.244, 18.388], [3.607, 7.731, 10.781], [2.16, 9.079, 8.01], [0.265, 2.458, 7.049], [9.608, 6.411, 8.832], [4.755, 3.789, 8.601], [7.228, 4.122, 10.135], [9.527, 4.032, 14.848], [0.465, 9.363, 11.701], [3.973, 8.956, 6.202], [8.518, 4.528, 12.385], [6.451, 1.424, 7.121], [9.878, 1.08, 10.194], [1.237, 1.906, 14.35], [10.213, 9.863, 7.68], [8.647, 5.09, 13.968], [9.958, 3.6, 10.247], [1.187, 9.284, 5.602], [5.455, 5.971, 9.816], [1.776, 1.478, 12.864], [9.506, 5.06, 7.934], [9.208, 6.026, 10.346], [3.355, 5.079, 12.57], [5.422, 9.258, 8.52], [1.712, 4.614, 7.659], [3.032, 2.526, 6.927], [6.487, 8.022, 6.471], [5.645, 2.652, 6.409], [3.875, 6.338, 9.998], [9.346, 2.083, 6.383], [3.34, 6.514, 8.5], [2.411, 8.58, 6.474], [6.914, 4.845, 7.668], [5.721, 0.301, 13.412], [8.411, 7.38, 8.206], [0.839, 9.447, 10.137], [1.119, 0.018, 12.625], [0.455, 2.304, 10.254], [0.404, 7.352, 8.603], [8.251, 6.157, 5.884], [1.647, 2.975, 7.682], [6.047, 0.08, 6.318], [2.937, 7.94, 12.248], [5.942, 1.275, 8.654], [8.721, 4.519, 10.761], [10.173, 9.781, 6.059], [5.945, 10.418, 9.566], [8.738, 3.546, 5.899], [4.961, 0.108, 10.871], [0.667, 8.96, 8.624], [2.273, 4.401, 13.522], [3.66, 9.252, 12.834], [3.421, 1.336, 12.77], [3.318, 6.673, 13.186], [2.164, 4.477, 22.995], [9.161, 4.471, 23.001], [0.412, 0.336, 22.703], [0.417, 7.061, 24.096], [7.246, 8.553, 20.236], [2.332, 5.36, 16.986], [7.415, 5.586, 22.716], [9.178, 0.318, 18.681], [7.415, 0.337, 22.71], [5.666, 5.917, 24.527], [0.396, 3.058, 22.512], [3.913, 1.808, 24.096], [9.179, 5.663, 17.329], [2.162, 0.668, 24.513], [9.155, 9.989, 15.084], [5.66, 3.105, 24.481], [7.674, 1.491, 19.143], [2.172, 8.361, 24.459], [3.931, 8.31, 22.508], [0.408, 1.809, 24.095], [3.956, 5.432, 19.362], [3.922, 7.063, 24.096], [2.147, 4.388, 20.831], [9.167, 8.358, 24.473], [5.662, 9.669, 20.872], [2.168, 5.921, 24.519], [2.155, 3.108, 24.462], [5.667, 9.723, 22.992], [0.611, 8.561, 20.171], [9.163, 0.663, 24.521], [3.916, 0.337, 22.701], [5.672, 8.359, 24.471], [7.156, 2.829, 20.437], [2.11, 8.722, 17.108], [5.666, 4.472, 23.004], [6.127, 5.532, 17.137], [3.94, 3.426, 20.255], [0.886, 7.725, 15.984], [7.084, 10.489, 14.896], [5.658, 0.662, 24.519], [2.145, 7.71, 18.875], [5.7, 7.778, 18.92], [7.411, 1.809, 24.103], [0.468, 4.132, 18.887], [9.162, 9.722, 22.994], [9.583, 1.499, 17.052], [9.17, 5.915, 24.525], [3.921, 3.058, 22.515], [0.102, 9.257, 18.305], [3.919, 5.585, 22.711], [3.934, 0.245, 20.3], [7.427, 4.17, 18.91], [3.937, 8.235, 16.461], [10.362, 1.166, 19.966], [9.154, 3.106, 24.479], [7.409, 3.056, 22.518], [2.165, 9.727, 22.988], [9.148, 9.336, 20.663], [0.413, 5.584, 22.71], [2.014, 5.666, 18.904], [4.051, 2.985, 18.344], [0.679, 2.84, 20.443], [9.164, 3.878, 20.84], [7.678, 9.325, 18.369], [5.297, 1.834, 20.518], [5.932, 5.76, 19.055], [2.552, 1.838, 20.35], [0.411, 8.308, 22.51], [7.419, 7.063, 24.103], [9.24, 5.307, 19.286], [7.421, 8.307, 22.513], [7.713, 6.598, 19.954], [6.445, 2.89, 13.094], [7.567, 1.883, 14.887], [4.842, 4.582, 12.885], [1.299, 8.05, 12.231], [9.33, 6.516, 14.246], [7.958, 1.425, 12.025], [9.0, 7.794, 16.357], [0.106, 0.761, 15.541], [4.822, 5.512, 15.361], [2.204, 9.648, 20.846], [0.179, 6.598, 19.91], [5.156, 3.302, 15.497], [7.723, 3.529, 16.549], [3.886, 1.762, 16.594], [0.942, 5.417, 15.156], [5.754, 4.383, 20.829], [5.543, 9.08, 17.368], [6.824, 8.577, 15.787], [1.787, 0.118, 16.389], [9.358, 9.568, 11.787]]}, "structure_after_r2SCAN": {"cell_angstrom": [10.5, 10.5, 30.0], "elements": "O O O O O O Si Si Si O O O Si O Si Si Si Si O O O O O Si O O O Si O O Si O O O Si O O O Si O O Si O O O O O Si Si O Si O O O O O Si O O Si O Si O Si Si Si O O Si O O O O Hf Hf O Hf Hf O O Hf O O O Hf O O O O O O O Hf O Hf O O O O O Hf Hf O O O Hf Hf Hf O Hf O Hf O O O Hf O Hf O O O O O Hf O O O O O Hf O O Hf O Hf O O O Hf O O Hf Hf O O La O O O O O La Sn La O O O La La La O Sn O O O", "tags": "110011000000110100011000011101011011011011000001000010111000010101010111122221121222212121222121212221222112111121121212212111122212111111112212111111111111111111111", "positions_angstrom": [[7.389, 4.597, 14.404], [3.215, 5.14, 10.876], [2.245, 6.961, 6.259], [9.739, 0.756, 5.473], [1.244, 2.389, 11.617], [7.564, 10.117, 9.916], [4.377, 3.445, 7.041], [8.325, 4.834, 6.821], [2.793, 5.748, 7.188], [3.972, 4.904, 6.408], [1.731, 2.239, 9.111], [9.006, 8.667, 5.8], [4.531, -0.038, 12.38], [6.294, 0.031, 16.208], [6.05, 4.673, 9.049], [8.654, 0.285, 10.95], [5.438, 9.182, 6.877], [8.047, 7.608, 6.598], [8.058, 1.578, 7.244], [4.54, 9.862, 18.083], [3.598, 7.68, 10.789], [2.16, 9.079, 8.01], [0.265, 2.458, 7.049], [9.608, 6.411, 8.832], [4.755, 3.789, 8.601], [7.225, 4.066, 10.078], [9.76, 3.638, 14.583], [0.515, 9.374, 11.697], [3.973, 8.956, 6.202], [8.626, 4.275, 12.237], [6.451, 1.424, 7.121], [9.896, 1.037, 10.156], [1.569, 1.86, 14.336], [10.213, 9.863, 7.68], [8.879, 4.761, 13.797], [9.97, 3.546, 10.073], [1.187, 9.284, 5.602], [5.496, 6.0, 9.78], [1.933, 1.534, 12.781], [9.506, 5.06, 7.934], [9.202, 5.975, 10.326], [3.49, 5.0, 12.495], [5.422, 9.258, 8.52], [1.712, 4.614, 7.659], [3.032, 2.526, 6.927], [6.487, 8.022, 6.471], [5.645, 2.652, 6.409], [3.907, 6.318, 9.981], [9.346, 2.083, 6.383], [3.34, 6.514, 8.5], [2.411, 8.58, 6.474], [6.914, 4.845, 7.668], [5.764, 0.128, 13.396], [8.411, 7.38, 8.206], [0.894, 9.463, 10.13], [1.139, 0.064, 12.648], [0.458, 2.268, 10.213], [0.404, 7.352, 8.603], [8.251, 6.157, 5.884], [1.647, 2.975, 7.682], [6.047, 0.08, 6.318], [2.929, 7.862, 12.26], [5.942, 1.275, 8.654], [8.741, 4.434, 10.645], [10.173, 9.781, 6.059], [6.008, 10.39, 9.531], [8.738, 3.546, 5.899], [5.066, -0.019, 10.849], [0.667, 8.96, 8.624], [2.499, 4.111, 13.352], [3.669, 9.175, 12.827], [3.54, 1.274, 12.554], [3.253, 6.548, 13.147], [2.89, 4.12, 22.655], [9.887, 4.113, 22.661], [1.138, -0.022, 22.363], [1.143, 6.703, 23.756], [7.978, 8.253, 19.865], [2.97, 5.068, 16.684], [8.141, 5.229, 22.376], [9.875, 0.01, 18.35], [8.141, -0.02, 22.37], [6.392, 5.559, 24.187], [1.122, 2.7, 22.172], [4.639, 1.45, 23.756], [9.822, 5.291, 16.999], [2.888, 0.31, 24.173], [9.503, 9.68, 14.802], [6.387, 2.748, 24.14], [8.348, 1.177, 18.78], [2.898, 8.003, 24.119], [4.657, 7.952, 22.167], [1.134, 1.451, 23.755], [4.64, 5.128, 19.065], [4.648, 6.705, 23.755], [2.842, 4.057, 20.495], [9.894, 8.0, 24.133], [6.376, 9.34, 20.513], [2.894, 5.563, 24.179], [2.882, 2.75, 24.122], [6.394, 9.365, 22.651], [1.316, 8.215, 19.883], [9.89, 0.305, 24.181], [4.643, -0.02, 22.361], [6.398, 8.001, 24.131], [7.846, 2.478, 20.114], [2.498, 8.308, 16.761], [6.393, 4.114, 22.664], [6.676, 5.18, 16.888], [4.637, 3.087, 19.918], [1.236, 7.282, 15.74], [7.428, 10.212, 14.564], [6.385, 0.305, 24.178], [2.791, 7.357, 18.565], [6.395, 7.486, 18.539], [8.137, 1.451, 23.763], [1.167, 3.798, 18.529], [9.889, 9.364, 22.654], [10.221, 1.164, 16.731], [9.896, 5.558, 24.185], [4.647, 2.701, 22.174], [0.87, 8.999, 18.032], [4.645, 5.227, 22.371], [4.617, -0.102, 19.99], [8.091, 3.863, 18.634], [4.373, 7.766, 16.14], [11.039, 0.861, 19.651], [9.881, 2.748, 24.138], [8.135, 2.698, 22.178], [2.892, 9.369, 22.647], [9.87, 9.013, 20.367], [1.14, 5.226, 22.37], [2.694, 5.339, 18.631], [4.717, 2.665, 18.012], [1.375, 2.513, 20.109], [9.883, 3.541, 20.5], [8.52, 8.953, 18.043], [5.997, 1.5, 20.162], [6.606, 5.454, 18.789], [3.247, 1.502, 20.021], [1.137, 7.95, 22.17], [8.146, 6.705, 23.762], [9.923, 4.965, 18.959], [8.147, 7.949, 22.172], [8.416, 6.299, 19.595], [6.436, 2.747, 13.042], [7.81, 1.577, 14.698], [5.028, 4.679, 12.797], [1.307, 8.059, 12.237], [9.63, 6.149, 14.055], [7.917, 1.227, 11.969], [9.33, 7.462, 16.064], [0.556, 0.353, 15.158], [5.062, 5.304, 15.308], [2.918, 9.296, 20.529], [0.84, 6.252, 19.603], [5.316, 2.952, 15.113], [8.13, 3.145, 16.337], [4.271, 1.377, 16.308], [1.172, 4.915, 15.135], [6.45, 4.043, 20.508], [5.912, 8.701, 17.013], [7.18, 8.26, 15.444], [2.272, -0.367, 15.848], [9.399, 9.504, 11.736]]}, "run_times": ["melt and quench of 2 cells with the learned potential PET-MAD, 64 runs (165 atoms): 2,073 to 5,273 s each on 4 vCPUs (AMD EPYC, Intel Xeon).", "r²SCAN relaxation, 128 runs (165 atoms): 131 to 2,076 s each on 16 vCPUs (AMD EPYC, Intel Xeon).", "HSE06 single point, 4 runs (165 atoms): 405 to 463 s each on 16 vCPUs (AMD EPYC)."]}